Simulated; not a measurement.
{"formula": "Ba4Cu3TiO9", "space_group": "Pm-3n", "property": "magnetic ground state among collinear orders", "method": {"name": "r²SCAN+U (U = 3 eV on Cu and 1.4 eV on Ti)", "program": "dft", "known_error": "It can choose the wrong order, or give one to a crystal that really has none, and on three antiferromagnets of divalent Cu in our tests, r²SCAN with a U made the strongest coupling 1.3 to 1.9 times the measured one. Its competing phases and elements may have used any of our builds. Put on one zero, their energies agreed within 0.13 meV per atom in nine of ten, but about one magnetic run in fifty ended in another state."}, "notes": ["The moments are spins alone, and a site's is that within a sphere whose radius is about 0.4 of its atom's shortest bond.", "A label such as O2 counts that element's sites, in the structure's order.", "In our tests on ten oxides and oxychlorides of divalent Cu, the gap in r²SCAN with a U missed measured ones by 0.4 eV on average, and was from 1.0 too narrow to 0.4 too wide."], "caution": "Some of these results are doubtful; see the notes after them.", "values": {"magnetic_order": "antiferromagnetic", "kind_of_order_is_decided_in_this_method": true, "net_moment_μB_per_formula_unit": 0.0, "site_moments_μB": {"Cu": [0.57, -0.57], "Ti": [0.06, -0.06], "O2": [0.06, -0.06]}, "list_of_orders": [{"order": "the ground state's order (spins opposed in all of the bridged Cu–Cu pairs at 3.95 Å and all of the other Cu–Cu pairs at 3.95 Å)", "energy_meV_per_magnetic_atom": -152}, {"order": "spins opposed in all of the bridged Cu–Cu pairs at 3.95 Å and 1/3 of the other Cu–Cu pairs at 3.95 Å", "energy_meV_per_magnetic_atom": -151}, {"order": "spins opposed in 2/3 of the bridged Cu–Cu pairs at 3.95 Å and 2/3 of the other Cu–Cu pairs at 3.95 Å", "energy_meV_per_magnetic_atom": -101}, {"order": "parallel spins", "energy_meV_per_magnetic_atom": 0}]}, "structure": {"cell": {"a": 7.892}, "sites": [["Ba", "8e", 0.25, 0.25, 0.25], ["Cu", "6b", 0, 0.5, 0.5], ["Ti", "2a", 0, 0, 0], ["O", "6c", 0.25, 0, 0.5], ["O", "12f", 0.2528, 0, 0]], "relaxed_in": "r²SCAN+U (U = 3 eV on Cu and 1.4 eV on Ti)", "starting_structure": "a calculated one from the Materials Project"}, "ground_state": {"method": "r²SCAN+U", "program": "dft", "energy_above_hull_meV_per_atom": 20}, "notes_on_the_results": {"notes": ["By their coarse meshes of k-points, the list's energies can be several meV off.", "Spins are opposed in all of the Cu–Cu pairs at 3.95 Å and in none at 5.58 Å. The spins form alternating (111) layers, 2.3 Å apart. The pairs that O bridges at over 140° are Cu–O–Cu at 3.95 Å (180°), all opposed.", "This is the lowest state found from 12 collinear starts. The list's distances and energies, per Cu, are from rougher runs with fewer k-points, on the structure relaxed from parallel spins. With the two compared states relaxed and with the full k-points, this state lies 153 meV per Cu below parallel spins. The list leaves out further states, from −98 up. In the list, the states at −101 and 0 are metals.", "The electrons with a U may settle in several states, and this is the lowest that a search found in this cell."]}}